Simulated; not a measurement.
{"material": "PbSnO₃/SrSnO₃ on SrSnO₃(001)", "family": "junctions of perovskite oxides", "design": {"substrate": "SrSnO3", "face": "001", "first": "PbSnO3", "second": "SrSnO3"}, "junction": "PbSnO₃/SrSnO₃ on SrSnO₃(001)", "structure": "perovskite", "substrate": "SrSnO₃", "face": "(001)", "method": {"program": "dft", "version": "0.2.0 for most permittivities and relaxations of superlattices", "settings": "PAW at 520 eV. Each layer is relaxed in r²SCAN as a strained bulk crystal. Its band edges are those of a dielectric-dependent hybrid, which is PBE0 with its share of exact exchange set once to the inverse of the layer's electronic permittivity in r²SCAN. r²SCAN adds the shifts from a finer k-mesh and from spin–orbit coupling. The potentials at the atoms of an r²SCAN superlattice line up the two layers, whose middles are held while the interfaces relax, and the barriers are the mean of its two interfaces'."}, "check_against_measurements": {"summary": "The barrier for holes was compared with five measured junctions (Schafranek et al., 2011; Treske et al., 2015; Baniecki et al., 2017; Kim et al., 2019; Hoffmann et al., 2026), which are too few for a verdict. Two of the five are photoemission values that their authors think 0.3 and 0.4 eV too small, and two more junctions were left out since laboratories disagree. Its mean error was 0.58 eV in a value, more than the measured values' mean size of 0.34 eV, and 0.43 eV in a change between two junctions, which beats predicting no change (0.73 eV) only through one of the five. Two barriers calculated as 1.1 eV were measured as 0.16 and 0.30 eV, and one calculated as −0.54 eV as 0.15 eV. HSE06, which hadn't been chosen beforehand, did better on the same five, with 0.37 eV in a value and 0.16 eV in a change. The barrier for electrons did worse than predicting no change, with a mean error of 1.2 eV on six junctions, whose values were derived from valence offsets and gaps, or from tunnelling fits that their authors call underestimates (Kim et al., 2017 and 2019; Cho et al., 2021). Alloys and the gaps are unchecked.", "properties": {"barrier for holes": {"bar": "missed, with too few cases, an error in a change of 0.43 eV, against a bar of 0.35 and 0.73 for predicting no change, and an error in a value of 0.58 eV, against a bar of 0.17", "least_change_taken_as_resolved": "0.75 eV"}}, "failed": {"barrier for electrons": "an error in a change of 0.83 eV, against a bar of 0.13 and 0.27 for predicting no change"}}, "warnings": "An alloy is one small ordered cell, the interfaces are undoped, and the atoms don't vibrate. Whether a layer could be grown, or would relax its strain, separate or take another structure, is untested. Each bulk layer keeps a centre of inversion, so a ferroelectric is calculated unpolarised. The superlattice's free planes can polarise. In five junctions with a titanate, barring their moves in the plane changed the r²SCAN line-up by up to 0.05 eV. Relaxed in the DFT code's r²SCAN, eleven alloys' lattice constants lay from 0.1% below to 0.8% above the interpolated ones, so an alloy's strains can be out by that much. Two B cations in equal amounts are in rock-salt order, whose gap may be far from a random alloy's. The layers share an AO plane at one interface and a BO₂ plane at the other, and the barriers are the mean of the two. Those planes leave no charge even where the cations' valences differ, so any electron gas is left out.", "definitions": "The barrier for electrons is the second layer's conduction edge less the first's, and that for holes is the first's valence edge less the second's. Of the four methods, the last is the result, and the only one that the check against measurements speaks of. The substrate only sets the lattice in the plane. Strain is positive under tension, against a lattice that in an alloy is interpolated linearly between calculated ones.", "barriers_from_the_first_layer_into_the_second_eV": {"r²SCAN": {"electrons": -0.158, "holes": 0.587}, "HSE06": {"electrons": -0.199, "holes": 0.854}, "dielectric-dependent hybrid": {"electrons": 0.003, "holes": 1.242}, "that hybrid with spin–orbit coupling": {"electrons": 0.04, "holes": 1.23}}, "calculated_alignment": "between straddling and staggered, as one barrier is under 0.1 eV", "layers": [{"material": "PbSnO₃", "is_an_ordered_model_of_an_alloy": false, "strains_along_the_cell_vectors_in_the_plane_percent": [-0.63, -0.63], "principal_strains_in_the_plane_percent": [-0.63, -0.63], "strain_along_the_growth_percent": 0.58, "mean_bonds_A": {"Sn–O": 2.064}, "mean_B_O_B_angles_degrees": {"in the plane": 159.2, "across the plane": 160.7}, "electronic_permittivity_r2scan": 5.58, "share_of_exact_exchange": 0.179, "orbitals_of_the_edges_r2scan": {"valence": {"O 2p": 0.788, "Pb 6s": 0.2}, "conduction": {"O 2s": 0.125, "O 2p": 0.259, "Sn 5s": 0.562, "Pb 6s": 0.046, "Pb 6p": 0.008}}, "gap_eV": {"r²SCAN": 2.202, "HSE06": 2.887, "dielectric-dependent hybrid": 3.031, "that hybrid with spin–orbit coupling": 3.012}, "structure_before_relaxing_A": {"symbols": ["O", "O", "O", "O", "O", "O", "O", "O", "O", "O", "O", "O", "Sn", "Sn", "Sn", "Sn", "Pb", "Pb", "Pb", "Pb"], "cell": [[5.723, 0.0, 0.0], [0.0, 5.723, 0.0], [0.0, 0.0, 8.174699]], "positions": [[1.287675, 1.573825, -0.204379], [4.149175, 1.287675, 0.204379], [1.573825, 4.435325, -0.204379], [4.435325, 4.149175, 0.204379], [0.286134, 0.0, 2.043675], [2.575366, 2.8615, 2.043675], [1.287675, 1.573825, 4.291728], [4.149175, 1.287675, 3.882971], [1.573825, 4.435325, 4.291728], [4.435325, 4.149175, 3.882971], [-0.286134, 0.0, 6.131024], [3.147634, 2.8615, 6.131024], [0.0, 0.0, 0.0], [2.8615, 2.8615, 0.0], [0.0, 0.0, 4.087349], [2.8615, 2.8615, 4.087349], [2.8615, 0.0, 2.043675], [0.0, 2.8615, 2.043675], [2.8615, 0.0, 6.131024], [0.0, 2.8615, 6.131024]]}, "structure_after_relaxing_A": {"symbols": ["O", "O", "O", "O", "O", "O", "O", "O", "O", "O", "O", "O", "Sn", "Sn", "Sn", "Sn", "Pb", "Pb", "Pb", "Pb"], "cell": [[5.723, 0.0, 0.0], [0.0, 5.723, 0.0], [0.0, 0.0, 8.191152]], "positions": [[1.236367, 1.621794, 7.939925], [4.097867, 1.239706, 0.251227], [1.625133, 4.483294, 7.939925], [4.486633, 4.101206, 0.251227], [0.345741, 0.038711, 2.047788], [2.515759, 2.900211, 2.047788], [1.236367, 1.621794, 4.346803], [4.097867, 1.239706, 3.844349], [1.625133, 4.483294, 4.346803], [4.486633, 4.101206, 3.844349], [5.377259, -0.038711, 6.143364], [3.207241, 2.822789, 6.143364], [0.0, 0.0, 0.0], [2.8615, 2.8615, 0.0], [-0.0, 0.0, 4.095576], [2.8615, 2.8615, 4.095576], [2.876683, -0.092644, 2.047788], [-0.015183, 2.768856, 2.047788], [2.846317, 0.092644, 6.143364], [0.015183, 2.954144, 6.143364]]}}, {"material": "SrSnO₃", "is_an_ordered_model_of_an_alloy": false, "strains_along_the_cell_vectors_in_the_plane_percent": [0.0, 0.0], "principal_strains_in_the_plane_percent": [0.0, 0.0], "strain_along_the_growth_percent": -0.06, "mean_bonds_A": {"Sn–O": 2.06}, "mean_B_O_B_angles_degrees": {"in the plane": 158.3, "across the plane": 158.1}, "electronic_permittivity_r2scan": 3.98, "share_of_exact_exchange": 0.251, "orbitals_of_the_edges_r2scan": {"valence": {"O 2p": 0.992, "Sr 4p": 0.006}, "conduction": {"O 2s": 0.236, "O 2p": 0.208, "Sn 5s": 0.456, "Sr 4s": 0.007, "Sr 5s": 0.092}}, "gap_eV": {"r²SCAN": 2.631, "HSE06": 3.542, "dielectric-dependent hybrid": 4.276, "that hybrid with spin–orbit coupling": 4.281}, "structure_before_relaxing_A": {"symbols": ["O", "O", "O", "O", "O", "O", "O", "O", "O", "O", "O", "O", "Sn", "Sn", "Sn", "Sn", "Sr", "Sr", "Sr", "Sr"], "cell": [[5.723, 0.0, 0.0], [0.0, 5.723, 0.0], [0.0, 0.0, 8.094]], "positions": [[1.287675, 1.573825, -0.202339], [4.149175, 1.287675, 0.202339], [1.573825, 4.435325, -0.202339], [4.435325, 4.149175, 0.202339], [0.286166, 0.0, 2.0235], [2.575334, 2.8615, 2.0235], [1.287675, 1.573825, 4.249339], [4.149175, 1.287675, 3.844661], [1.573825, 4.435325, 4.249339], [4.435325, 4.149175, 3.844661], [-0.286166, 0.0, 6.0705], [3.147666, 2.8615, 6.0705], [0.0, 0.0, 0.0], [2.8615, 2.8615, 0.0], [0.0, 0.0, 4.047], [2.8615, 2.8615, 4.047], [2.8615, 0.0, 2.0235], [0.0, 2.8615, 2.0235], [2.8615, 0.0, 6.0705], [0.0, 2.8615, 6.0705]]}, "structure_after_relaxing_A": {"symbols": ["O", "O", "O", "O", "O", "O", "O", "O", "O", "O", "O", "O", "Sn", "Sn", "Sn", "Sn", "Sr", "Sr", "Sr", "Sr"], "cell": [[5.723, 0.0, 0.0], [0.0, 5.723, 0.0], [0.0, 0.0, 8.089537]], "positions": [[1.243903, 1.615774, 7.803698], [4.105403, 1.245726, 0.285839], [1.617597, 4.477274, 7.803698], [4.479097, 4.107226, 0.285839], [0.38416, 0.076092, 2.022384], [2.47734, 2.937592, 2.022384], [1.243903, 1.615774, 4.330608], [4.105403, 1.245726, 3.758929], [1.617597, 4.477274, 4.330608], [4.479097, 4.107226, 3.758929], [5.33884, -0.076092, 6.067153], [3.24566, 2.785408, 6.067153], [0.0, 0.0, -0.0], [2.8615, 2.8615, -0.0], [-0.0, 0.0, 4.044769], [2.8615, 2.8615, 4.044769], [2.892675, -0.151391, 2.022384], [-0.031175, 2.710109, 2.022384], [2.830325, 0.151391, 6.067153], [0.031175, 3.012891, 6.067153]]}}], "superlattice": {"thicknesses_A": {"PbSnO₃": 22.5, "SrSnO₃": 26.3}, "atoms_held": [1, 3, 6, 8, 11, 14, 17, 20, 23, 26, 29, 31, 34, 36, 39, 42, 45, 48, 51, 53, 56, 59, 63, 66, 70, 73, 76, 79, 82, 85, 89, 92, 95, 98, 102, 105, 108, 111, 115, 118], "structure_before_relaxing_A": {"symbols": ["O", "O", "O", "O", "O", "O", "O", "O", "O", "O", "O", "O", "O", "O", "O", "O", "O", "O", "O", "O", "O", "O", "O", "O", "O", "O", "O", "O", "O", "O", "O", "O", "O", "Sn", "Sn", "Sn", "Sn", "Sn", "Sn", "Sn", "Sn", "Sn", "Sn", "Sn", "Pb", "Pb", "Pb", "Pb", "Pb", "Pb", "Pb", "Pb", "Pb", "Pb", "Pb", "O", "O", "O", "O", "O", "O", "O", "O", "O", "O", "O", "O", "O", "O", "O", "O", "O", "O", "O", "O", "O", "O", "O", "O", "O", "O", "O", "O", "O", "O", "O", "O", "O", "O", "O", "O", "O", "O", "O", "Sn", "Sn", "Sn", "Sn", "Sn", "Sn", "Sn", "Sn", "Sn", "Sn", "Sn", "Sn", "Sn", "Sr", "Sr", "Sr", "Sr", "Sr", "Sr", "Sr", "Sr", "Sr", "Sr", "Sr", "Sr", "Sr"], "cell": [[5.723, 0.0, 0.0], [0.0, 5.723, 0.0], [0.0, 0.0, 48.816663]], "positions": [[1.236367, 1.621794, 48.565436], [1.236367, 1.621794, 7.939925], [1.236367, 1.621794, 16.131077], [4.097867, 1.239706, 8.442379], [4.097867, 1.239706, 16.633531], [1.625133, 4.483294, 48.565436], [1.625133, 4.483294, 7.939925], [1.625133, 4.483294, 16.131077], [4.486633, 4.101206, 8.442379], [4.486633, 4.101206, 16.633531], [0.345741, 0.038711, 2.047788], [0.345741, 0.038711, 10.23894], [0.345741, 0.038711, 18.430092], [2.515759, 2.900211, 2.047788], [2.515759, 2.900211, 10.23894], [2.515759, 2.900211, 18.430092], [1.236367, 1.621794, 4.346803], [1.236367, 1.621794, 12.537955], [1.236367, 1.621794, 20.729107], [4.097867, 1.239706, 3.844349], [4.097867, 1.239706, 12.035501], [4.097867, 1.239706, 20.226653], [1.625133, 4.483294, 4.346803], [1.625133, 4.483294, 12.537955], [1.625133, 4.483294, 20.729107], [4.486633, 4.101206, 3.844349], [4.486633, 4.101206, 12.035501], [4.486633, 4.101206, 20.226653], [5.377259, 5.684289, 6.143364], [5.377259, 5.684289, 14.334516], [3.207241, 2.822789, 6.143364], [3.207241, 2.822789, 14.334516], [3.207241, 2.822789, 22.525668], [0.0, -0.0, 0.0], [0.0, -0.0, 8.191152], [0.0, -0.0, 16.382304], [2.8615, 2.8615, 8.191152], [2.8615, 2.8615, 16.382304], [0.0, -0.0, 4.095576], [0.0, -0.0, 12.286728], [0.0, -0.0, 20.47788], [2.8615, 2.8615, 4.095576], [2.8615, 2.8615, 12.286728], [2.8615, 2.8615, 20.47788], [2.876683, 5.630356, 2.047788], [2.876683, 5.630356, 10.23894], [2.876683, 5.630356, 18.430092], [5.707817, 2.768856, 2.047788], [5.707817, 2.768856, 10.23894], [5.707817, 2.768856, 18.430092], [2.846317, 0.092644, 6.143364], [2.846317, 0.092644, 14.334516], [0.015183, 2.954144, 6.143364], [0.015183, 2.954144, 14.334516], [0.015183, 2.954144, 22.525668], [1.243903, 1.615774, 24.262213], [1.243903, 1.615774, 32.35175], [1.243903, 1.615774, 40.441287], [4.105403, 1.245726, 24.833891], [4.105403, 1.245726, 32.923428], [4.105403, 1.245726, 41.012965], [4.105403, 1.245726, 0.285839], [1.617597, 4.477274, 24.262213], [1.617597, 4.477274, 32.35175], [1.617597, 4.477274, 40.441287], [4.479097, 4.107226, 24.833891], [4.479097, 4.107226, 32.923428], [4.479097, 4.107226, 41.012965], [4.479097, 4.107226, 0.285839], [0.38416, 0.076092, 26.570436], [0.38416, 0.076092, 34.659973], [0.38416, 0.076092, 42.74951], [2.47734, 2.937592, 26.570436], [2.47734, 2.937592, 34.659973], [2.47734, 2.937592, 42.74951], [1.243903, 1.615774, 28.87866], [1.243903, 1.615774, 36.968197], [1.243903, 1.615774, 45.057734], [4.105403, 1.245726, 28.306981], [4.105403, 1.245726, 36.396518], [4.105403, 1.245726, 44.486055], [1.617597, 4.477274, 28.87866], [1.617597, 4.477274, 36.968197], [1.617597, 4.477274, 45.057734], [4.479097, 4.107226, 28.306981], [4.479097, 4.107226, 36.396518], [4.479097, 4.107226, 44.486055], [5.33884, 5.646908, 22.525668], [5.33884, 5.646908, 30.615205], [5.33884, 5.646908, 38.704742], [5.33884, 5.646908, 46.794279], [3.24566, 2.785408, 30.615205], [3.24566, 2.785408, 38.704742], [3.24566, 2.785408, 46.794279], [0.0, -0.0, 24.548052], [0.0, -0.0, 32.637589], [0.0, -0.0, 40.727126], [2.8615, 2.8615, 24.548052], [2.8615, 2.8615, 32.637589], [2.8615, 2.8615, 40.727126], [2.8615, 2.8615, -0.0], [0.0, -0.0, 28.592821], [0.0, -0.0, 36.682358], [0.0, -0.0, 44.771895], [2.8615, 2.8615, 28.592821], [2.8615, 2.8615, 36.682358], [2.8615, 2.8615, 44.771895], [2.892675, 5.571609, 26.570436], [2.892675, 5.571609, 34.659973], [2.892675, 5.571609, 42.74951], [5.691825, 2.710109, 26.570436], [5.691825, 2.710109, 34.659973], [5.691825, 2.710109, 42.74951], [2.830325, 0.151391, 22.525668], [2.830325, 0.151391, 30.615205], [2.830325, 0.151391, 38.704742], [2.830325, 0.151391, 46.794279], [0.031175, 3.012891, 30.615205], [0.031175, 3.012891, 38.704742], [0.031175, 3.012891, 46.794279]]}, "structure_after_relaxing_A": {"symbols": ["O", "O", "O", "O", "O", "O", "O", "O", "O", "O", "O", "O", "O", "O", "O", "O", "O", "O", "O", "O", "O", "O", "O", "O", "O", "O", "O", "O", "O", "O", "O", "O", "O", "Sn", "Sn", "Sn", "Sn", "Sn", "Sn", "Sn", "Sn", "Sn", "Sn", "Sn", "Pb", "Pb", "Pb", "Pb", "Pb", "Pb", "Pb", "Pb", "Pb", "Pb", "Pb", "O", "O", "O", "O", "O", "O", "O", "O", "O", "O", "O", "O", "O", "O", "O", "O", "O", "O", "O", "O", "O", "O", "O", "O", "O", "O", "O", "O", "O", "O", "O", "O", "O", "O", "O", "O", "O", "O", "O", "Sn", "Sn", "Sn", "Sn", "Sn", "Sn", "Sn", "Sn", "Sn", "Sn", "Sn", "Sn", "Sn", "Sr", "Sr", "Sr", "Sr", "Sr", "Sr", "Sr", "Sr", "Sr", "Sr", "Sr", "Sr", "Sr"], "cell": [[5.723, 0.0, 0.0], [0.0, 5.723, 0.0], [0.0, 0.0, 48.816663]], "positions": [[1.269716, 1.587451, 48.508519], [1.236367, 1.621794, 7.939925], [1.239319, 1.619021, 16.124186], [4.097867, 1.239706, 8.442379], [4.102131, 1.242016, 16.634127], [1.591326, 4.448796, 48.508584], [1.625133, 4.483294, 7.939925], [1.619515, 4.476735, 16.125978], [4.486633, 4.101206, 8.442379], [4.491595, 4.096687, 16.635326], [0.318706, -0.096021, 2.047859], [0.345741, 0.038711, 10.23894], [0.343978, 0.04306, 18.430942], [2.542512, 2.764572, 2.047891], [2.515759, 2.900211, 10.23894], [2.512919, 2.856712, 18.428474], [1.26732, 1.589719, 4.363337], [1.236367, 1.621794, 12.537955], [1.26588, 1.593961, 20.7713], [4.099827, 1.236073, 3.852984], [4.097867, 1.239706, 12.035501], [4.082901, 1.223877, 20.245999], [1.594089, 4.451186, 4.363237], [1.625133, 4.483294, 12.537955], [1.631584, 4.487984, 20.745524], [4.484605, 4.097413, 3.853047], [4.486633, 4.101206, 12.035501], [4.481085, 4.105485, 20.205618], [5.375283, 5.66847, 6.144771], [5.377259, 5.684289, 14.334516], [3.209181, 2.807027, 6.144774], [3.207241, 2.822789, 14.334516], [3.22298, 2.799265, 22.510829], [0.007751, 0.014383, -0.001527], [0.0, 0.0, 8.191152], [0.002942, 0.000397, 16.382657], [2.8615, 2.8615, 8.191152], [2.860333, 2.864168, 16.382127], [0.003413, 0.010964, 4.099553], [0.0, 0.0, 12.286728], [0.002928, -0.004175, 20.478706], [2.8579, 2.872591, 4.099547], [2.8615, 2.8615, 12.286728], [2.860136, 2.872184, 20.47275], [2.893235, 5.798772, 2.045265], [2.876683, 5.630356, 10.23894], [2.886412, 5.67031, 18.44625], [5.690829, 2.936655, 2.045201], [5.707817, 2.768856, 10.23894], [5.702086, 2.780526, 18.417541], [2.841585, 0.112139, 6.14431], [2.846317, 0.092644, 14.334516], [0.01978, 2.973558, 6.144346], [0.015183, 2.954144, 14.334516], [0.029973, 2.944607, 22.516808], [1.253289, 1.612131, 24.275508], [1.243903, 1.615774, 32.35175], [1.243264, 1.616764, 40.441112], [4.106047, 1.248575, 24.822376], [4.105403, 1.245726, 32.923428], [4.10457, 1.245413, 41.011561], [4.081102, 1.215196, 0.226246], [1.64378, 4.503035, 24.293508], [1.617597, 4.477274, 32.35175], [1.618131, 4.478263, 40.441113], [4.467707, 4.123011, 24.85808], [4.479097, 4.107226, 32.923428], [4.479798, 4.106923, 41.01154], [4.502986, 4.076664, 0.226385], [0.378445, 0.084566, 26.568628], [0.38416, 0.076092, 34.659973], [0.382237, 0.076722, 42.747298], [2.479968, 2.928263, 26.570474], [2.47734, 2.937592, 34.659973], [2.479041, 2.938178, 42.747287], [1.243742, 1.616626, 28.878982], [1.243903, 1.615774, 36.968197], [1.244219, 1.616256, 45.049672], [4.105597, 1.246238, 28.311334], [4.105403, 1.245726, 36.396518], [4.104097, 1.245436, 44.4874], [1.618971, 4.47897, 28.874041], [1.617597, 4.477274, 36.968197], [1.616939, 4.477734, 45.049606], [4.480782, 4.106232, 28.308019], [4.479097, 4.107226, 36.396518], [4.480096, 4.106949, 44.487342], [5.355476, 5.689499, 22.511424], [5.339757, 5.645953, 30.615175], [5.33884, 5.646908, 38.704742], [5.344969, 5.65139, 46.792198], [3.244886, 2.786948, 30.615595], [3.24566, 2.785408, 38.704742], [3.239151, 2.789992, 46.79218], [-0.001381, -0.008873, 24.543458], [0.0, 0.0, 32.637589], [-0.00039, 0.000415, 40.725869], [2.867115, 2.868062, 24.548365], [2.8615, 2.8615, 32.637589], [2.861774, 2.861914, 40.72587], [2.85334, 2.875971, -0.001537], [-0.000392, 0.000304, 28.592167], [0.0, 0.0, 36.682358], [0.000398, 0.001, 44.769267], [2.862183, 2.862083, 28.593022], [2.8615, 2.8615, 36.682358], [2.860788, 2.862489, 44.76926], [2.889972, 5.577289, 26.572003], [2.892675, 5.571609, 34.659973], [2.891454, 5.572616, 42.747601], [5.693231, 2.707385, 26.573102], [5.691825, 2.710109, 34.659973], [5.692815, 2.711108, 42.74763], [2.834653, 0.1455, 22.51793], [2.830328, 0.151557, 30.614839], [2.830325, 0.151391, 38.704742], [2.831859, 0.150945, 46.785736], [0.030804, 3.012936, 30.615046], [0.031175, 3.012891, 38.704742], [0.029192, 3.012494, 46.78574]]}}, "run_times": ["r²SCAN relaxation of a strained layer in the DFT code, 4 runs (20 atoms): 24 to 53 s each on 16 vCPUs (AMD EPYC, Intel Xeon).", "r²SCAN bands and permittivity of a strained layer in the DFT code, 2 runs (20 atoms): 63 to 108 s each on 16 vCPUs (AMD EPYC, Intel Xeon).", "r²SCAN, HSE06, dielectric-dependent hybrid and spin–orbit levels of a strained layer in the DFT code, 2 runs (20 atoms): 116 to 184 s each on 16 vCPUs (AMD EPYC, Intel Xeon).", "r²SCAN relaxation of the superlattice (120 atoms): 210 s on 16 vCPUs (AMD EPYC)."]}